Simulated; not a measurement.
{"formula": "Fe2Pt8Ag", "space_group": "C2/m", "property": "magnetocrystalline anisotropy and orbital moments", "method": {"name": "r²SCAN with spin–orbit coupling, in the projected form, by second variation, summed by tetrahedra", "program": "dft", "known_error": "On 20 ferromagnetic metals in our tests, given their measured structures and orders, it had the measured easy direction for 16 and the anisotropy constant within a factor of two for 10, but another order can reverse its sign. r²SCAN has no unique form for spins that can tilt. On 60 random magnets with small cells, in the DFT code but with smearing, older PAW data and coarser k-meshes, the spin–orbit part in its multicollinear form, which we trust less, differed from the projected form's by a median of 21%, and had the other sign for 6. In the projected form, second variation came within 10% of self-consistent runs for 56 of the 58 of those that had both."}, "notes": ["The anisotropy field is 2K/M, the magnetic hardness is √(K/μ₀M²), and the bound on the energy product is for a coercivity as large as that field.", "With so heavy an element, second variation can be a third off a self-consistent result.", "The anisotropy is for 0 K, and includes the dipolar energy. We haven't tested the orbital moments against measurements.", "An element's sites are numbered as they come in the structure.", "The remaining notes are on the crystal's structure and ground state.", "r²SCAN puts the magnetic metals Cr, Fe and Co too low in energy beside many of their compounds, so one that has been made can seem unstable, most of all where that element is among its competing phases.", "r²SCAN can give a metal moments that are too large, or that the real one lacks, and can choose the wrong order."], "values": {"anisotropy_constant_MJ_per_m3": 1.66, "anisotropy_energy_meV_per_magnetic_atom": 0.86, "easy_axis": "b", "hard_axis": "[1 0 0.80]", "direction_is_clear_of_the_k_point_error": true, "anisotropy_field_T": 6.4, "magnetic_hardness_parameter": 2.21, "bound_on_the_energy_product_kJ_per_m3": 85, "spin_magnetisation_T": 0.65, "orbital_moments_μB": {"spins along b": {"Fe": 0.063, "Pt1": 0.085, "Pt2": 0.061, "Pt3": 0.085, "Pt4": 0.066, "Ag": -0.007}, "spins along [−0.04 0 1]": {"Fe": 0.071, "Pt1": 0.072, "Pt2": 0.053, "Pt3": 0.067, "Pt4": 0.064, "Ag": -0.004}}}, "structure": {"cell": {"a": 14.059, "b": 3.91, "c": 6.27, "beta": 106.35}, "sites": [["Fe", "4i", 0.2731, 0, 0.349], ["Pt", "4i", 0.1006, 0, 0.465], ["Pt", "4i", 0.1829, 0, 0.916], ["Pt", "4i", 0.3544, 0, 0.7932], ["Pt", "4i", 0.4516, 0, 0.2785], ["Ag", "2a", 0, 0, 0]], "relaxed_in": "r²SCAN", "starting_structure": "a calculated one from the Alexandria database"}, "ground_state": {"method": "r²SCAN", "program": "dft", "energy_above_hull_meV_per_atom": 60, "magnetic_order": "ferromagnetic"}, "notes_on_the_results": {"notes": ["Spin–orbit coupling is added to the collinear state by second variation. In r²SCAN the spin moments within atomic spheres are Fe 3.49, Pt1 0.37, Pt2 0.28, Pt3 0.35, Pt4 0.26 μB. The magnetic atoms are taken to be those of Fe.", "The easiest direction is b. Spins along [−0.04 0 1] cost 0.86 meV per magnetic atom more, and along [1 0 0.80], the hardest, 2.29. The barrier between the first two is K = 1.66 MJ/m³, to within about 0.14 from the k-points and how they are summed.", "In meV per magnetic atom, the energy along [−0.04 0 1] less that along b is made of +0.85 from spin–orbit coupling in second variation with smearing, −0.01 from removing the smearing and +0.01 from the dipolar fields between the atoms (without a sample's shape). Half the change in each element's spin–orbit energy is Fe +0.04, Pt +0.97, Ag −0.02. That splits what two elements cause together equally between them, and would add up to the first part if second order were exact.", "Orbital moments are means over a site's atoms, projected on orthogonalised (Löwdin) atomic orbitals, in second variation, and positive where parallel to the atom's spin.", "The dipolar part is summed over the spin density of the run without spin–orbit coupling. It leaves out each atom's field on itself, taking an atom to be all the points that lie nearest to it.", "In its projected form, r²SCAN sees the spin density only along the direction that is being tested, so a tilt of the spins away from that direction has no exchange field.", "The finest k-mesh has 7,290 points. The directions' energies are summed on it by tetrahedra, which have no smearing but converge more slowly with the k-mesh. The density, the spin and orbital moments and the elements' shares have a Gaussian smearing of 0.1 eV. The PAW data and the cutoff, of 627 eV, are the defaults of the DFT code."]}, "run_times": {"this_property": ["r²SCAN single point (11 atoms, 270 k-points, spin-polarised): 47 s on 8 vCPUs (Intel Xeon).", "NumPy and SciPy, dipolar sum over the spin density: 6 s on 8 vCPUs (Intel Xeon).", "r²SCAN single point with force-theorem magnetic anisotropy, continued from the converged state, 2 runs (11 atoms, 270 k-points, spin-polarised): 10 min (2,160-point k-mesh for the non-self-consistent bands) and 40 min (7,290-point k-mesh for the non-self-consistent bands) on 8 vCPUs (Intel Xeon).", "Together these used 6.8 vCPU-hours."]}}